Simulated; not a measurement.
{"formula": "CaCu2O2", "space_group": "I4_1/amd", "property": "Raman spectrum", "method": {"name": "harmonic modes at Γ, from force constants, Born charges and Raman tensors by perturbation theory in r²SCAN, with Placzek's formula for a powder's areas at 532 nm and 300 K, off resonance", "program": "The DFT code, with our own scripts for the modes, their symmetries and their areas", "known_error": "In our tests on 40 insulators, half of 110 measured Raman lines were met within 1.4%, and nine in ten within 7%; the line of largest area was the one that is measured strongest in 8 of 10 crystals (whose spectra we took from memory), and no efficiency was set against a measured one."}, "notes": ["Strongest means of largest area. Widths aren't calculated, and a narrow line may stand taller.", "Only a few kinds of bond are examined in naming a mode's motion, so it may also stretch others.", "Wavevectors q are in the reciprocal axes of the conventional cell.", "The remaining notes are on the crystal's structure and ground state.", "r²SCAN binds monovalent Cu in oxides too weakly against divalent Cu and the metal, by about 0.1 eV for each Cu atom in our test against measurement. So it makes Cu₂O unstable against CuO and Cu, though the real one is stable.", "r²SCAN puts Cu's and Ag's filled d levels too high, so such a compound's gap is typically 0.8 to 1.5 eV too narrow, and can close."], "caution": "Some of these results are doubtful; see the notes after them.", "values": {"lines_allowed_by_symmetry": 6, "strongest_line_cm-1": 565, "strongest_line_percent_of_area": 66, "strongest_line_efficiency_1e-9_per_cm_per_sr": 150, "total_efficiency_1e-9_per_cm_per_sr": 230, "lines": [{"frequency_cm-1": 82, "symmetry": "Eg", "area_percent_of_strongest": 9, "kinetic_energy_and_motion": "O 69%, Ca 31%"}, {"frequency_cm-1": 186, "symmetry": "Eg", "area_percent_of_strongest": 2, "kinetic_energy_and_motion": "Ca 69%, O 31%"}, {"frequency_cm-1": 283, "symmetry": "B1g", "area_percent_of_strongest": 1, "kinetic_energy_and_motion": "Ca 98%"}, {"frequency_cm-1": 485, "symmetry": "Eg", "area_percent_of_strongest": 13, "kinetic_energy_and_motion": "O 100%; stretches Cu–O"}, {"frequency_cm-1": 565, "symmetry": "A1g", "area_percent_of_strongest": 100, "kinetic_energy_and_motion": "O 100%; stretches Cu–O"}, {"frequency_cm-1": 572, "symmetry": "B1g", "area_percent_of_strongest": 26, "kinetic_energy_and_motion": "O 98%; stretches Cu–O"}], "optical_modes_by_where_symmetry_allows_them": {"Raman": "A1g + 2B1g + 3Eg", "infrared": "3A2u + 5Eu", "neither Raman nor infrared": "A1u + B1u + 3B2u"}, "mean_electronic_permittivity": 6.05}, "structure": {"origin_choice": 2, "cell": {"a": 5.247, "c": 9.484}, "sites": [["Ca", "4a", 0, 0.75, 0.125], ["Cu", "8d", 0, 0, 0.5], ["O", "8e", 0, 0.25, 0.1141]], "relaxed_in": "r²SCAN", "starting_structure": "a calculated one from the Materials Project"}, "ground_state": {"method": "r²SCAN", "program": "dft", "energy_above_hull_meV_per_atom": 71, "magnetic_order": "none"}, "notes_on_the_results": {"notes": ["In the vibration at 565 cm⁻¹, with the largest move of an atom taken as 0.1 Å, the first-order changes of length include +0.07 Å for Cu–O (1.84 Å long) and −0.10 to 0.00 Å for Ca–O (2.27 to 2.63 Å long, and changing most at 2.27).", "With a least direct gap of only 1.70 eV in r²SCAN, the Raman strengths are rough, and in our test a gap of 1.2 eV gave ZnO the wrong strongest line. They grow fast as a gap narrows, so any error in the gap shows in them, and a laser of 2.33 eV that is near the real gap, or above it, gives other strengths, by resonance.", "Its harmonic spectrum, by frozen waves, has a mode of 76i cm⁻¹ at the zone-boundary point q = (0, 0, 1), so the crystal may distort at 0 K, and all of this is for the undistorted structure."]}, "run_times": {"this_property": ["r²SCAN DFPT Γ-point phonons, permittivity and Born charges with their ground state (10 atoms, 5×5×5 k-mesh, further k-points of its own for the field's response): 34 s on 16 vCPUs (AMD EPYC).", "r²SCAN DFPT Raman tensors and χ⁽²⁾ with their ground state (10 atoms, 5×5×5 k-mesh, 7×7×7 k-mesh for the density and further k-points of its own for the field's response): 1.9 min on 16 vCPUs (Intel Xeon).", "Together these used 39 vCPU-minutes."]}}